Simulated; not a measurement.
{"formula": "Ti8PdSi2Bi4", "space_group": "I-42m", "property": "orbital make-up of the electronic states", "method": {"name": "r²SCAN, with Löwdin's projections of the states", "program": "our DFT code", "known_error": "In our tests on 61 crystals, our DFT code and VASP agreed within 0.05 eV on a centre and 1 point on a share nine times in ten, but another choice of orbitals often changes a share by 10 to 60% of itself, and typically moves a centre by 0.1 eV, or by 0.3 for an early metal's d and 0.7 for a metal's p."}, "notes": ["Our DFT code projects the states on free atoms' orbitals, made orthogonal by Löwdin's method, and our own script averages over energy, so counts and shares are approximate.", "A shell's centre is the mean energy of the middle 80% of its filled states, over all its element's atoms, and its marks are the means around their 10% and 90% points. Its count includes its share of the bonds, so a formally empty shell has one too.", "Energies are from the Fermi level, and states are counted down to −12 eV, or −17 for Ti 3d, Si 3p, Bi 6s and Bi 6p. A shell may have gaps between its marks, so its centre is a mean and needn't be a level. Weight in a distant band can pull a mark far out, and the centre too.", "Densities of states are of both spins, and are converged to about 5%, except beside narrow peaks and in dips. Those at the Fermi level are averaged over about 0.1 eV, so beside a steep edge they take in its tail.", "The rest of the states lies in shells that aren't named, such as most elements' outer s, or in no orbital, as between the atoms. Most metals' empty p shells aren't projected on, so their neighbours' counts and shares take in part of that weight.", "These states are calculated without spin–orbit coupling, which would split Bi 6p."], "caution": "The crystal's structure or ground state is in some doubt; see the notes after the results.", "structure": {"cell": {"a": 10.573, "c": 5.028}, "sites": [["Ti", "16j", 0.0758, 0.3, 0.2434], ["Pd", "2a", 0, 0, 0], ["Si", "4c", 0, 0.5, 0], ["Bi", "8i", 0.1526, 0.1526, 0.718]], "relaxed_in": "r²SCAN", "starting_structure": "a calculated one, made by putting other elements into a structure from the Materials Project or the Crystallography Open Database and relaxing it with the learned potential PET-OMat"}, "values": {"filled_shells": {"Ti 3d": {"electrons_per_atom": 3.0, "centre_eV": -1.55, "lower_mark_eV": -4.5, "upper_mark_eV": -0.3}, "Pd 4d": {"electrons_per_atom": 9.4, "centre_eV": -3.1, "lower_mark_eV": -4.5, "upper_mark_eV": -1.6}, "Si 3p": {"electrons_per_atom": 3.1, "centre_eV": -3.75, "lower_mark_eV": null, "upper_mark_eV": -2.0}, "Bi 6s": {"electrons_per_atom": 1.7, "centre_eV": -11.66, "lower_mark_eV": -12.3, "upper_mark_eV": -8.8}, "Bi 6p": {"electrons_per_atom": 3.7, "centre_eV": -3.39, "lower_mark_eV": -5.3, "upper_mark_eV": -1.2}}, "states_at_the_fermi_level_per_eV_per_atom": 0.74, "mean_states_per_eV_per_atom_in_ranges_from_the_fermi_level": {"−1.5 to 0 eV": 0.8, "−0.3 to 0 eV": 0.75, "0 to 0.3 eV": 0.7, "0 to 1.5 eV": 0.8}, "shares_at_the_fermi_level_percent": {"Ti 3d": 83, "Bi 6p": 7, "Pd 4d": 2, "Si 3p": 1, "the rest": 7}, "states_at_the_fermi_level_per_eV_per_atom_of_its_element": {"Ti 3d": 1.15, "Pd 4d": 0.28, "Si 3p": 0.043, "Bi 6s": 0.008, "Bi 6p": 0.21}}, "ground_state": {"method": "r²SCAN", "program": "our DFT code", "energy_above_hull_meV_per_atom": 38, "magnetic_order": "antiferromagnetic"}, "notes_on_the_results": {"notes": ["Part of Si 3p lies far down, among the s bands, which pull its lower mark down to −7.3 eV, so that isn't given as a value.", "Within 1.5 eV of the Fermi level the density of states, per eV and atom and averaged over about 0.1 eV, is highest (1.64) at the upper end of that range. Within 1.5 eV of the Fermi level it is lowest (0.45) at +0.40 eV.", "The remaining notes are on the crystal's structure and ground state.", "DFT often gives a metal weak moments that the real one lacks, so this one's may not be real."]}, "run_times": {"this_property": ["Our DFT code, r²SCAN single point with density of states (30 atoms, 112 k-points, 637-point k-mesh for the density of states, spin-polarised): 5.2 min on 16 vCPUs (AMD EPYC)."]}}